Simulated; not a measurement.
{"formula": "Ag2ZnAuF6", "space_group": "P-1", "property": "orbital make-up of the electronic states", "method": {"name": "r²SCAN, with Löwdin's projections of the states", "program": "our DFT code", "known_error": "In our tests on 61 crystals, our DFT code and VASP agreed within 0.05 eV on a centre and 1 point on a share nine times in ten, but another choice of orbitals often changes a share by 10 to 60% of itself, and typically moves a centre by 0.1 eV, or by 0.3 for an early metal's d and 0.7 for a metal's p."}, "notes": ["Our DFT code projects the states on free atoms' orbitals, made orthogonal by Löwdin's method, and our own script averages over energy, so counts and shares are approximate.", "A shell's centre is the mean energy of the middle 80% of its filled states, over all its element's atoms, and its marks are the means around their 10% and 90% points. Its count includes its share of the bonds, so a formally empty shell has one too.", "What a shell has below the lowest energy that is counted, as in the 2s bands of N, O and F, is left out, so its count can be short.", "In our tests against measurement (in arXiv:1505.05245 and arXiv:2007.11150), r²SCAN put the d states of Zn and Cd 1.6 to 3.2 eV too high.", "Energies are from the valence-band top, and states are counted down to −12 eV, or −17 for Zn 3d. A shell may have gaps between its marks, so its centre is a mean and needn't be a level. Weight in a distant band can pull a mark far out, and the centre too.", "The shares of the highest filled and the lowest empty state are means over any states that are degenerate with them. Those within 0.3 eV can differ, since a flatter band nearby can outweigh that state.", "The rest of the states lies in shells that aren't named, such as most elements' outer s, or in no orbital, as between the atoms. Most metals' empty p shells aren't projected on, so their neighbours' counts and shares take in part of that weight.", "These states are calculated without spin–orbit coupling, which would split Au 5d.", "The remaining notes are on the crystal's structure and ground state.", "r²SCAN can choose the wrong magnetic order, or give one to a crystal that really has none."], "caution": "The crystal's structure or ground state is in some doubt; see the notes after the results.", "values": {"filled_shells": {"Ag 4d": {"electrons_per_atom": 9.9, "centre_eV": -1.4, "lower_mark_eV": -3.2, "upper_mark_eV": -0.6}, "Zn 3d": {"electrons_per_atom": 9.9, "centre_eV": -4.24, "lower_mark_eV": -5.8, "upper_mark_eV": -2.2}, "Au 5d": {"electrons_per_atom": 9.1, "centre_eV": -3.14, "lower_mark_eV": -6.1, "upper_mark_eV": -1.2}, "F 2p": {"electrons_per_atom": 5.7, "centre_eV": -4.11, "lower_mark_eV": -6.1, "upper_mark_eV": -1.6}}, "shares_within_0.3_eV_of_the_valence_band_top_percent": {"Ag 4d": 49, "F 2p": 31, "Au 5d": 16, "Zn 3d": 2, "the rest": 3}, "shares_within_0.3_eV_of_the_conduction_band_bottom_percent": {"Au 5d": 55, "F 2p": 33, "Ag 4d": 3, "Zn 3d": 1, "the rest": 8}, "shares_of_the_highest_filled_state_percent": {"F 2p": 38, "Au 5d": 36, "Ag 4d": 21, "Zn 3d": 2, "the rest": 3}, "shares_of_the_lowest_empty_state_percent": {"Au 5d": 46, "F 2p": 27, "Ag 4d": 1, "Zn 3d": 1, "the rest": 25}}, "structure": {"cell": {"a": 5.18, "b": 5.426, "c": 5.809, "alpha": 62.75, "beta": 71.72, "gamma": 88.35}, "sites": [["Ag", "2i", 0.2959, 0.7001, 0.523], ["Zn", "1a", 0, 0, 0], ["Au", "1e", 0.5, 0.5, 0], ["F", "2i", 0.1063, 0.6012, 0.1896], ["F", "2i", 0.2664, 0.0888, 0.6436], ["F", "2i", 0.2835, 0.1303, 0.1119]], "relaxed_in": "r²SCAN", "starting_structure": "a calculated one from the Alexandria database"}, "ground_state": {"method": "r²SCAN", "program": "our DFT code", "energy_above_hull_meV_per_atom": 80, "magnetic_order": "antiferromagnetic"}, "notes_on_the_results": {"notes": ["The remaining notes are on the crystal's structure and ground state.", "Without a U, the gap in r²SCAN of a compound with moments on an open d shell can be several times too narrow."]}, "run_times": {"this_property": ["Our DFT code, r²SCAN single point with density of states (20 atoms, 108 k-points, 720-point k-mesh for the density of states, spin-polarised): 2.4 min on 16 vCPUs (AMD EPYC)."]}}